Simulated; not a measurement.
{"formula": "CdSb2F8", "space_group": "C2/m", "property": "relaxed structure and formation energy", "method": {"name": "r²SCAN+rVV10", "program": "our DFT code", "known_error": "On layered crystals in our tests, it missed measured formation enthalpies by 0.08 eV per atom and volumes by 1.9% on average; but in 131 F-rich crystals, r²SCAN+rVV10, mostly without a U, made every volume smaller than the measured one, by 6% on average. Its competing phases and elements may have used any of our builds. Put on one zero, their energies agreed within 0.13 meV per atom in nine of ten, but about one magnetic run in fifty ended in another state."}, "notes": ["A learned potential took the relaxation's first steps, and DFT finished it. No distortion of lower symmetry was looked for, except any that an order of spins or orbitals brings, so the crystal may be unstable against one.", "The values with spin–orbit coupling rest on a further run, with no atom moved. All the others leave it out. In our tests on six compounds, our DFT code and VASP differed by 0.01 eV per atom on average in the coupling's effect on the formation energy.", "The hull is built from a list of measured and predicted phases of these elements, in the same method. Most of those were relaxed by a learned potential and then loosely by DFT, which in a few left the potential's cell as it was.", "A label such as F1 counts that element's sites, in the structure's order.", "The formation energy is relative to hcp Cd, rhombohedral Sb and F₂ molecules.", "Our list of phases has no other structure of this formula, so none was compared.", "The gap of a halide in r²SCAN+rVV10 is typically 25 to 35% too narrow, by our tests."], "values": {"formation_energy_eV_per_atom": -2.491, "energy_above_hull_meV_per_atom": 24, "cohesive_energy_eV_per_atom": 3.77, "band_gap_eV": 4.5, "gap_is_direct": false, "least_direct_gap_eV": 4.57, "density_g_per_cm3": 5.04, "volume_Å3_per_atom": 15.2, "magnetic_order": "none", "formation_energy_with_spin_orbit_eV_per_atom": -2.481, "band_gap_with_spin_orbit_eV": 4.48, "least_direct_gap_with_spin_orbit_eV": 4.55, "dimensions_of_bonding": 2, "is_polar": false, "nearest_neighbours_Å": {"Sb–F": 1.97, "Cd–F": 2.21}, "neighbours": {"Cd": "6 F (4 at 2.21 and 2 at 2.28 Å) [CdF₆ octahedron, angles 84 to 96°]", "Sb": "7 F (4 at 1.97 to 2.12 and 3 at 2.53 to 2.83 Å) [1 more F at 3.25 Å]", "F1": "1 Sb at 1.97 Å and 1 Cd at 2.28 Å (Sb–F–Cd 143°)", "F2": "2 Sb at 1.98 and 2.53 Å (114° apart)", "F3": "2 Sb at 2.12 and 2.83 Å and 1 Cd at 2.21 Å"}, "shortest_distances_of_other_pairs_Å": {"Sb–Sb": 3.79}, "lowest_mixture_of_other_formulas": [{"formula": "SbF3", "space_group": "Ama2", "share_of_atoms": 0.727, "formation_energy_eV_per_atom": -2.51, "structure_is_from": "the Materials Project"}, {"formula": "CdF2", "space_group": "Fm-3m", "share_of_atoms": 0.273, "formation_energy_eV_per_atom": -2.529, "structure_is_from": "the Materials Project"}], "energy_above_that_mixture_meV_per_atom": 24}, "structure": {"cell": {"a": 9.566, "b": 7.117, "c": 5.14, "beta": 107.09}, "sites": [["Cd", "2a", 0, 0, 0], ["Sb", "4i", 0.3381, 0, 0.6808], ["F", "4i", 0.1358, 0, 0.7032], ["F", "4i", 0.3892, 0, 0.0824], ["F", "8j", 0.1569, 0.2077, 0.2398]], "relaxed_in": "r²SCAN+rVV10", "before_relaxation": {"source": "a calculated one from the Alexandria database", "space_group": "C2/m", "cell": {"a": 10.1, "b": 7.319, "c": 5.246, "beta": 109.02}, "sites": [["Cd", "2a", 0, 0, 0], ["Sb", "4i", 0.3341, 0, 0.6956], ["F", "4i", 0.1416, 0, 0.7252], ["F", "4i", 0.3999, 0, 0.101], ["F", "8j", 0.1513, 0.2098, 0.2394]]}}, "notes_on_the_results": {"notes": ["Through its 6 F, Cd shares edges with 2 Sb, and corners with 6 Sb. Through its 7 F, Sb shares edges with 1 Cd and 3 Sb, and corners with 3 Cd.", "The strongest bonds, judged by their lengths, form layers, and the shortest contact between those is F–F at 2.81 Å.", "The relaxed crystal is itself among the listed phases, one from Alexandria.", "No moments survive from a start with parallel spins.", "The band gap is indirect, from a point near k = (0.2, 0.38, −0.26) to a point near k = (0, 0.5, 0). The least direct gap lies at a point near k = (0.06, 0.44, 0). Here k is in the reciprocal axes of the conventional cell."]}, "run_times": {"relaxation_and_ground_state": ["The learned potential PET-MAD, first guess at the structure, which DFT may not use (11 atoms): 12 s on 4 vCPUs (Intel Xeon).", "Our DFT code, r²SCAN+rVV10 single point, 2 runs (11 atoms): 7 s (36 k-points) and 10 s (60 k-points, spin-polarised) on 4 vCPUs (Intel Xeon).", "Our DFT code, r²SCAN+rVV10 relaxation, 2 runs (11 atoms): 16 s (60 k-points, 9 steps) and 34 s (256 k-points, 2 steps) on 4 vCPUs (Intel Xeon).", "Our DFT code, r²SCAN+rVV10 single point with band energies, 3 runs (11 atoms, 60 k-points): from 8 s (bands at 38 k-points) to 18 s (bands at 119 k-points) on 4 vCPUs (Intel Xeon), summing to 34 s.", "Our DFT code, r²SCAN+rVV10+SOC single point with band energies (11 atoms, 36 k-points, bands at 15 k-points): 29 s on 4 vCPUs (Intel Xeon Platinum 8259CL).", "Together these used 9.5 vCPU-minutes."]}}